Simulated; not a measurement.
{"film": "MoSi2", "face": "tetragonal MoSi₂(112)", "precursor": "MoO2Cl2", "co_reactants": ["Si2Cl6", "H2"], "about": "A calculated cycle of thermal atomic layer deposition (ALD), in growth on one face of the film itself, so it says nothing of nucleation on another material. Its values are calculated, and use a measurement only where they say so. The precursor and the process may never have been tried, and volatility wasn't calculated. * marks an adsorbed species, (g) a gas and (s) a solid. Formulas show which atoms are joined, and no multiple bonds.", "caveat": "In rev-vdW-DF2's tests of this slab with Cl, CO and an adatom, a finer k-mesh than the energies' moved an energy of adsorption by up to 0.02 eV (1.8%), a wider cell (where the site was the same) by 0.03 eV (2.3%), and more held layers by 0.09 eV (7.4%), where the percentages are of those energies' mean size. Its outer atoms shift off their symmetric places, in patterns that lie within 0.02 eV a cell of one another. The film is taken to be this form of the crystal, though it may grow in another, or be amorphous.", "series": ["Thermal ALD on tetragonal MoSi₂(112) with Si2Cl6 and then H2, in which the metal's precursor changes", "Thermal ALD on tetragonal MoSi₂(112) from MoO2Cl2, in which the co-reactant changes", "Thermal ALD from MoO2Cl2 and Si2Cl6 and then H2, in which the film or its face changes"], "conditions": "MoO2Cl2 at 10 Pa for 2 s, then Si2Cl6 at 100 Pa for 10 s, then H2 at 100 Pa for 10 s, each followed by 5 s in vacuum.", "method": {"slab": "The slab was cut from the crystal at rev-vdW-DF2's lattice (a = 3.215, c = 7.867 Å), and is 8.3 Å thick, with its lowest 57% of atoms held and Si outermost. In rev-vdW-DF2 it had the lowest surface energy of 19 endings of 9 low-index faces that aren't polar, each in its smallest cell, at chemical potentials midway between those of the film's equilibria with its two neighbouring solids.", "dft": "Plane-wave PAW DFT in our DFT code. Each adsorbed fragment and each step was calculated alone on a slab about 11 to 14 Å wide. Learned potentials proposed poses and paths, and rev-vdW-DF2 gave the structures and the adsorbates' harmonic vibrations. r²SCAN+rVV10, optB88-vdW and RPBE are single points on those. optB88-vdW is close kin to rev-vdW-DF2, so their agreement shows little. RPBE has no dispersion, and can leave a molecule unbound on those structures, which acts as a false barrier to its landing, so its kinetics means little for bulky precursors.", "network": "The steps were listed by rule: the loss of each ligand, the scissions of small fragments, chosen transfers of H and of ligands, and the ways to volatile products. A step outside that list may be faster. A metal complex or silane that any of our cycles doses is taken only in the pose in which it lands, even where a step makes it on the face. Some have a form that is lower by 0.2 to about 2 eV, so such a step can be far too slow.", "rates": "Harmonic transition-state theory, on the adsorbates' own modes less a saddle's lowest, with those under 50 cm⁻¹ raised to that, and ideal gases with their full entropy. There's no tunnelling, and equivalent paths count once. Diffusion and a molecule's landing in its adsorbed state are assumed to have no barrier. An atom joins or leaves a solid, with no barrier, as a bare adatom. On a flat face a lone one usually lies well above the solid, so the last ligand may leave more easily at a real step or island. A metal atom can also do so with one of the face's O, as at a kink, and in a further run with one halogen. Either can give etching, which may or may not be real. Where DFT's layers of a compound film's own elements, or of Al or Zn, gather into islands, atoms also pass straight between those and the solids, which can speed etching as well as growth, though a step's values are a lone adatom's. Other atoms first have to leave theirs.", "simulation": "Our own mean-field rate equations, with 15 sites a nm² and nothing fitted to measurements, ran from the clean face for up to 100 cycles. Residues can go on building up for thousands, so even a growth that isn't marked as still changing may later fall, or stop. By-products never return, one with a metal, Si or B but no C or H leaves no faster than its vapour pressure in that functional allows (where it isn't also a reactant, and the calculated solids and 100 Pa of O2 can make it up; RPBE's is often many powers of ten above the others', and can give false etching), and the face keeps its structure. In a cycle, residues stay on top and block the face, and a solid that their chemical potentials favour is only noted. The precursor was also run by itself, on the steps that all its cycles on this face share, and once more with its metal's carbides, nitrides, oxides and phosphides free to grow and one atomic layer of the film within reach. Any carbon of its own can also become graphite, with no barrier, in a third such run, and in no other. In those three its own O, and its N except on a nitride, are crowded as its other fragments are. No other solid has a surface of its own, so the model can miss the growth of an oxide that ends a real window. The cycles ended sooner only where they repeated exactly, or were very slow to integrate. Any others are marked as still changing if their deposit varied by over 5% plus 0.005 atoms a nm² in the last 30, unless they swing. A swing's mean can depend on the time steps. The metal and each calculated compound of the film's two elements can grow, with no barrier to nucleation or to mixing, though a bare metal atom reaches a compound only through its pure solid, and one atomic layer of the earlier film can react in each cycle, or in the whole of a reactant's run by itself. Many windows rest on that depth. Si or B that nothing takes up stays adsorbed, so its dose limits itself by assumption. Bare foreign adatoms that are under 1e-20 a site name no solid, unless the face also holds islands of them, or bare carbon chains.", "crowding": "A fragment's binding weakens as in DFT's layers of it, or of one with the same two or more atoms other than H, and steeply beyond the densest, which a small cell can make too sharp for a large ligand. Any other, and NH3, is raised by the layer's spreading pressure times its van der Waals footprint, and if it's volatile by at most its binding. Any attraction in DFT's layers is left out, unless single atoms gather into islands. A gas with a calculated vapour pressure counts as volatile above 1e-4 Pa, a sharp switch that can itself start or stop the growth. Only this cycle's own layers lend their curves, so another cycle on this face may crowd the same fragment differently. A molecule that may lie on top of the layer takes almost no room, so one that evaporates slowly can pile up past a layer. A metal complex's saddle is raised as its reactants are, and any other by the mean of its two sides. There are no hydrogen bonds between unlike species, so NH3 and H2O are hindered too much. In 5678 of our rev-vdW-DF2 calculations of a fragment or a saddle in a layer of another, made after this rule was chosen, the mean rise was 0.52 eV, and 0.80 eV by this rule, whose mean error was 0.50 eV (77% of the rises' mean size). 40% of those layers were of O, CO, Cl or F, and 75% on pure metals. A full layer can jam, since a step's products need their whole size in it, which can give a false lack of growth. Growth can be very sensitive to those sizes: making one residue 7% smaller cut one cycle's a hundredfold, and giving fragments that differ only in H their own sizes, in place of one, moved some onsets by over 200 K, in several functionals alike. The model also assumes that H crowds only H, that bare metal atoms crowd only each other, that a co-reactant's own O, N, halogen, Si, B, Al or Zn species crowd only each other (but for O beside a halide or oxide precursor), and that all the rest crowd each other. In DFT's layers those groups do crowd each other. The assumption stands in for a real layer's defects and for reactions on top of it, so the groups' amounts can add up to more than a real face holds. One further run has a single group."}, "checks_against_measurements": ["This model missed our pass mark against published processes (70% of each outcome right, and temperatures within 50 K, better than guessing their median and 75% in order). So did an earlier version, whose cases guided its changes. It ran at its own doses, on flat faces, and is fitted to no case, but wasn't built blind to any. Growth counted, self-limited or not, at any temperature that the paper tried, unless one foreign solid stayed favoured. The figures are rev-vdW-DF2's. Its new cases are too few for a pass. Of 6 processes that grew the metal, it grew it in 3, but all of those are just old cases with one more dose. In 6 that grew an oxide or a nitride, it grew no metal, but nothing else either. For 7 precursors, its temperatures of decomposition were a mean 219 K from the published ones (42% of the absolute temperature; +162 K with its sign), or 120 K (23%; +40 K) if their carbon can become graphite, against 85 K for guessing their median. Many of the published ones are only upper bounds, and one is disputed. On the old cases, which are no test of the changes, it grew the metal in 19 of the 24 that did (RPBE in 4, and rev-vdW-DF2 in 2 if every adsorbate crowds every other), and wrongly in 3 of the 11 that didn't. It was off by 78 K (16%; +58 K) in 18 lowest reported temperatures of growth, against 47 K for guessing, and by 267 K (50%; +255 K) in 8 of decomposition, or 126 K (24%; +37 K) with graphite, against 86 K. Temperatures outside 50 to 650 °C count as those ends, and without graphite 9 of the 15 precursors didn't decompose below 650 °C. Most of the processes that grew the metal burn the ligands of Ru, Rh or Ir, and none confirms the model's growth from a chloride, or of a silicide or an aluminide.", "Against the tabulated enthalpies of 26 whole reactions of 12 precursors (halides, carbonyls and RuO₄), for each molecule of precursor, the mean absolute error was 1.57 eV (47% of the mean size) in rev-vdW-DF2, 1.59 (47%) in r²SCAN+rVV10, 1.94 (57%) in optB88-vdW and 1.76 (52%) in RPBE. Every one was too far uphill in every method, so the methods' spread doesn't show this error. VASP repeated three of them in all but RPBE, and was a further 0.05 to 0.36 eV uphill (2% to 13% of the error). In rev-vdW-DF2, 93 differences between them of over 0.3 eV (5.1 on average) were 15% off, and 95% had the right sign. So rev-vdW-DF2 missed our pass mark (0.5 eV and 15%). For 3 that burn two precursors' ligands, the mean absolute error was 5.53 eV (8.9% of the mean size) in rev-vdW-DF2, 4.46 (7.1%) in r²SCAN+rVV10, 5.67 (9.1%) in optB88-vdW and 4.88 (7.8%) in RPBE. So rev-vdW-DF2 missed our pass mark (the same).", "Against 15 barriers of small molecules on Ru, Rh, Ir and NiAl, derived from measurements (three are those of functionals that match molecular beams, one of them RPBE), the mean absolute error was 0.41 eV (46% of the mean size) in rev-vdW-DF2, 0.50 (55%) in r²SCAN+rVV10, 0.35 (39%) in optB88-vdW and 0.16 (18%) in RPBE. On average rev-vdW-DF2 put the 7 from the gas 0.56 eV (77%) too low, the 5 splittings on the surface 0.29 eV (31%) too low and the 3 recombinations 0.28 eV (22%) too high. In rev-vdW-DF2, 29 differences between them of over 0.2 eV (0.87 on average) were 58% off, and 86% had the right sign. So rev-vdW-DF2 missed our pass mark (0.2 eV and 25%, with differences under 50% off and 85% right in sign). RPBE met it. Trends between faces are barely tested. No measured case had a halogen, a precursor or a large ligand, or was on Mo or a silicide.", "Against 9 binding energies of H, O and small molecules on Ru, Rh and Ir, derived from measurements, the mean absolute error was 0.33 eV (29% of the mean size) in rev-vdW-DF2, 0.49 (43%) in r²SCAN+rVV10, 0.33 (29%) in optB88-vdW and 0.29 (25%) in RPBE. In rev-vdW-DF2, all of them were too strong. RPBE's error is mostly that of NH₃ and two alkanes, which it binds too weakly or not at all. In rev-vdW-DF2, 7 differences between them of over 0.2 eV (0.61 on average) were 25% off, and 100% had the right sign. So rev-vdW-DF2 missed our pass mark (0.2 eV and 25%, with differences under 50% off and 85% right in sign). Trends between faces are barely tested. No measured case had a halogen, a precursor or a large ligand, or was on Mo or a compound."], "this_network": {"fragments": 50, "steps": {"with a saddle": 71, "with no saddle on their lowest proposed path": 4, "with an estimated top": 4, "dropped, since a fragment of theirs falls apart by itself": 1, "left out for want of a value": 1}, "layers": 9, "left_out": ["MoO(OH)Cl2* + H* → MoOCl2* + H2O*"]}, "how_steps_are_given": "Each functional's list is the reaction energy and the barrier (electronic, in eV), and log10 of the rate constant per second at 200, 300 and 400 °C. All are for the bare face, and count from reactants that lie apart, so crowding changes them. A rate is the constant times each reactant's coverage, and a landing's is for one site at its dose's pressure. The bonds and the prefactor are rev-vdW-DF2's, and the prefactor goes with the electronic barrier at 300 °C. The lists of fastest steps rank only scissions, chosen transfers and desorption, and not additions or most other reverse steps, which may be faster.", "cycle": {"simulation": "rev-vdW-DF2's at 400 °C", "outcome": "etching, with solid SiO2 favoured", "route": "A closed route for one unit of film, which doesn't run at any useful rate. It's pieced together from the commonest steps in any of that simulation's cycles, with a preference for taking up a co-reactant and for ordinary by-products.", "net": {"reaction": "MoO2Cl2(g) + 2 Si2Cl6(g) + 5 H2(g) → MoSi2(s) + 2 SiCl3OH(g) + 8 HCl(g)", "electronic energy, and free energy at 200, 300 and 400 °C with each gas at 1 bar, in eV": {"rev-vdW-DF2": [1.62, 0.25, -0.07, -0.39], "r²SCAN+rVV10": [1.34, -0.03, -0.35, -0.67], "optB88-vdW": [2.49, 1.12, 0.8, 0.48], "RPBE": [1.71, 0.34, 0.02, -0.3]}, "agreement": "The functionals disagree on the sign at 300 °C, where they differ by up to 1.15 eV, or 371% of its mean size.", "by_other_methods": {"about": "Enthalpy at 298 K, partly from measurement. The gases and the solid's free atoms are in each method, in Gaussians, with rev-vdW-DF2's vibrations. The atoms condense by their elements' measured enthalpies of sublimation (CRC Handbook, 2000), and a compound forms from its elements in rev-vdW-DF2. It has no spin–orbit coupling, whose lowering of a heavy atom would put deposition further downhill. No rate or simulation uses it. Against the tabulated enthalpies of 12 reductions of gaseous halides and oxides by H₂, the mean absolute error was 0.46 eV (20% of the mean size) in ωB97M-V, 0.55 (23%) in ωB97M(2) and 0.35 (15%) in CCSD(T). So ωB97M-V missed our pass mark (0.5 eV and 15%). On the 26 reactions by which the slabs' methods were checked, the mean absolute error was 0.72 eV (21% of the mean size) in ωB97M-V, 0.85 (25%) in ωB97M(2) and 0.32 (9.4%) in CCSD(T). On the 3 that burn ligands, the mean absolute error was 1.68 eV (2.7% of the mean size) in ωB97M-V, 1.68 (2.7%) in ωB97M(2) and 0.32 (2.1%) in CCSD(T) (on the 1 that gave a value). No scored case had Rh or Ir.", "enthalpy_at_25_°C_eV": {"CCSD(T)": -0.21, "ωB97M-V": -0.4, "ωB97M(2)": 0.44}}}, "doses": [{"dose": "MoO2Cl2", "sum": "3/5 MoSi2(s) + MoO2Cl2(g) → 8/15 Mo3Si(s) + 2/3 SiCl3* + 2 O*", "steps": [{"step": "MoO2Cl2(g) → MoO2Cl2*", "rev-vdW-DF2": [-2.96, 0.0, 3.8, 3.7, 3.7], "r²SCAN+rVV10": [-3.25, 0.0, 3.8, 3.7, 3.7], "optB88-vdW": [-3.02, 0.0, 3.8, 3.7, 3.7], "RPBE": [-1.4, 0.0, 3.8, 3.7, 3.7]}, {"step": "MoO2Cl2* → MoO2Cl* + Cl*", "rev-vdW-DF2": [-1.05, 0.19, 10.9, 11.2, 11.4], "r²SCAN+rVV10": [-1.29, 0.0, 13.0, 13.0, 13.0], "optB88-vdW": [-0.99, 0.22, 10.5, 10.9, 11.2], "RPBE": [-1.35, 0.19, 10.8, 11.1, 11.4], "bonds_at_the_saddle": "Mo–Cl 3.00 Å", "log10_prefactor": 12.8}, {"step": "MoO2Cl* → MoOCl* + O*", "rev-vdW-DF2": [-0.12, 0.87, 3.4, 5.0, 6.1], "r²SCAN+rVV10": [-0.14, 1.06, 1.4, 3.4, 4.7], "optB88-vdW": [-0.15, 0.85, 3.6, 5.2, 6.3], "RPBE": [-0.04, 0.99, 2.1, 4.0, 5.2], "bonds_at_the_saddle": "Mo–O 2.22 Å", "log10_prefactor": 12.7}, {"step": "MoOCl* + Cl* → MoOCl2*", "rev-vdW-DF2": [0.75, 0.89, 2.9, 4.5, 5.7], "r²SCAN+rVV10": [0.74, 0.88, 3.0, 4.6, 5.8], "optB88-vdW": [0.78, 0.88, 3.0, 4.6, 5.8], "RPBE": [1.07, 1.1, 0.6, 2.7, 4.1], "bonds_at_the_saddle": "Mo–Cl 3.20 Å", "log10_prefactor": 12.4}, {"step": "MoOCl2* → MoCl2* + O*", "rev-vdW-DF2": [-0.62, 0.26, 9.9, 10.4, 10.7], "r²SCAN+rVV10": [-0.61, 0.33, 9.1, 9.7, 10.1], "optB88-vdW": [-0.62, 0.28, 9.7, 10.2, 10.6], "RPBE": [-0.72, 0.26, 9.9, 10.3, 10.7], "bonds_at_the_saddle": "Mo–O 2.26 Å", "log10_prefactor": 12.7}, {"step": "MoCl2* → MoCl* + Cl*", "rev-vdW-DF2": [-0.19, 0.7, 5.4, 6.7, 7.7], "r²SCAN+rVV10": [-0.13, 0.85, 3.9, 5.4, 6.5], "optB88-vdW": [-0.24, 0.68, 5.7, 6.9, 7.8], "RPBE": [-0.37, 0.71, 5.4, 6.7, 7.6], "bonds_at_the_saddle": "Mo–Cl 2.90 Å", "log10_prefactor": 12.9}, {"step": "MoCl* → Mo* + Cl*", "rev-vdW-DF2": [0.62, 1.07, 1.0, 2.9, 4.3], "r²SCAN+rVV10": [0.63, 1.17, -0.2, 2.0, 3.5], "optB88-vdW": [0.62, 1.07, 1.0, 2.9, 4.3], "RPBE": [0.61, 1.15, 0.1, 2.2, 3.7], "bonds_at_the_saddle": "Mo–Cl 2.97 Å", "log10_prefactor": 12.3}, {"step": "Mo* → Mo(s)", "reaction_energy_eV": {"rev-vdW-DF2": -0.7, "r²SCAN+rVV10": -0.64, "optB88-vdW": -0.71, "RPBE": -0.48}}, {"step": "3/5 MoSi2(s) → 1/5 Mo3Si(s) + Si*", "reaction_energy_eV": {"rev-vdW-DF2": 0.61, "r²SCAN+rVV10": 0.72, "optB88-vdW": 0.56, "RPBE": 0.61}}, {"step": "3 Mo(s) + Si* → Mo3Si(s)", "times": "1/3", "reaction_energy_eV": {"rev-vdW-DF2": -1.25, "r²SCAN+rVV10": -1.47, "optB88-vdW": -1.17, "RPBE": -1.26}}, {"step": "Cl* + Si* → SiCl*", "times": "2/3", "rev-vdW-DF2": [0.59, 0.89, 3.0, 4.7, 5.8], "r²SCAN+rVV10": [0.56, 1.07, 1.0, 3.0, 4.4], "optB88-vdW": [0.61, 0.84, 3.6, 5.1, 6.2], "RPBE": [0.62, 0.97, 2.2, 4.0, 5.2], "bonds_at_the_saddle": "Si–Cl 2.22 Å", "log10_prefactor": 12.5}, {"step": "SiCl* + Cl* → SiCl2*", "times": "2/3", "rev-vdW-DF2": [0.26, 0.56, 6.3, 7.3, 8.1], "r²SCAN+rVV10": [0.31, 0.68, 5.0, 6.3, 7.1], "optB88-vdW": [0.18, 0.5, 6.9, 7.8, 8.5], "RPBE": [0.37, 0.69, 4.9, 6.2, 7.1], "bonds_at_the_saddle": "Cl–Si 2.32 Å", "log10_prefactor": 12.2}, {"step": "SiCl2* + Cl* → SiCl3*", "times": "2/3", "rev-vdW-DF2": [0.32, 0.55, 6.5, 7.5, 8.3], "r²SCAN+rVV10": [0.35, 0.65, 5.4, 6.6, 7.5], "optB88-vdW": [0.26, 0.6, 6.0, 7.1, 7.9], "RPBE": [0.12, 0.74, 4.6, 5.9, 6.9], "bonds_at_the_saddle": "Cl–Si 2.62 Å", "log10_prefactor": 12.4}]}, {"dose": "Si2Cl6", "sum": "2 Si2Cl6(g) → 4 SiCl3*", "steps": [{"step": "Si2Cl6(g) → Si2Cl6*", "times": "2", "rev-vdW-DF2": [-0.58, 0.0, 4.7, 4.7, 4.6], "r²SCAN+rVV10": [-0.6, 0.0, 4.7, 4.7, 4.6], "optB88-vdW": [-0.73, 0.0, 4.7, 4.7, 4.6], "RPBE": [0.38, 0.38, -3.9, -3.0, -2.3]}, {"step": "Si2Cl6* → 2 SiCl3*", "times": "2", "note": "Its top isn't a converged saddle, but is held where a learned potential's was.", "rev-vdW-DF2": [-1.7, 0.51, 6.9, 7.8, 8.5], "r²SCAN+rVV10": [-1.85, 0.69, 5.0, 6.3, 7.2], "optB88-vdW": [-1.69, 0.52, 6.9, 7.8, 8.5], "RPBE": [-1.63, 0.99, 1.8, 3.6, 4.9], "log10_prefactor": 12.3}]}, {"dose": "H2", "sum": "8/15 Mo3Si(s) + 14/3 SiCl3* + 5 H2(g) + 2 O* → 8/5 MoSi2(s) + 2 SiCl3OH(g) + 8 HCl(g)", "steps": [{"step": "SiCl3* → SiCl2* + Cl*", "times": "8/3", "rev-vdW-DF2": [-0.32, 0.23, 10.1, 10.5, 10.8], "r²SCAN+rVV10": [-0.35, 0.3, 9.3, 9.8, 10.2], "optB88-vdW": [-0.26, 0.34, 8.8, 9.5, 9.9], "RPBE": [-0.12, 0.61, 6.0, 7.1, 7.9], "bonds_at_the_saddle": "Cl–Si 2.62 Å", "log10_prefactor": 12.5}, {"step": "SiCl2* → SiCl* + Cl*", "times": "8/3", "rev-vdW-DF2": [-0.26, 0.29, 9.4, 10.0, 10.4], "r²SCAN+rVV10": [-0.31, 0.37, 8.6, 9.3, 9.8], "optB88-vdW": [-0.18, 0.32, 9.1, 9.7, 10.1], "RPBE": [-0.37, 0.32, 9.2, 9.8, 10.2], "bonds_at_the_saddle": "Cl–Si 2.32 Å", "log10_prefactor": 12.6}, {"step": "H2(g) → H2*", "times": "5", "rev-vdW-DF2": [-0.06, 0.0, 5.8, 5.7, 5.7], "r²SCAN+rVV10": [-0.06, 0.0, 5.8, 5.7, 5.7], "optB88-vdW": [-0.08, 0.0, 5.8, 5.7, 5.7], "RPBE": [0.02, 0.02, 5.8, 5.7, 5.7]}, {"step": "SiCl* → Cl* + Si*", "times": "8/3", "rev-vdW-DF2": [-0.59, 0.3, 9.5, 10.1, 10.4], "r²SCAN+rVV10": [-0.56, 0.52, 7.2, 8.1, 8.8], "optB88-vdW": [-0.61, 0.23, 10.3, 10.7, 11.0], "RPBE": [-0.62, 0.35, 9.0, 9.6, 10.1], "bonds_at_the_saddle": "Si–Cl 2.22 Å", "log10_prefactor": 12.7}, {"step": "5/4 Mo3Si(s) + Si* → 3/4 Mo5Si3(s)", "times": "0.4267", "reaction_energy_eV": {"rev-vdW-DF2": -0.75, "r²SCAN+rVV10": -0.87, "optB88-vdW": -0.73, "RPBE": -0.77}}, {"step": "1/7 Mo5Si3(s) + Si* → 5/7 MoSi2(s)", "times": "2.24", "reaction_energy_eV": {"rev-vdW-DF2": -0.59, "r²SCAN+rVV10": -0.69, "optB88-vdW": -0.53, "RPBE": -0.58}}, {"step": "H2* → 2 H*", "times": "5", "rev-vdW-DF2": [-0.98, 0.7, 3.0, 4.2, 4.9], "r²SCAN+rVV10": [-1.19, 0.66, 3.4, 4.5, 5.2], "optB88-vdW": [-1.0, 0.76, 2.4, 3.6, 4.5], "RPBE": [-0.97, 0.78, 2.2, 3.4, 4.3], "bonds_at_the_saddle": "H–H 0.95 Å", "log10_prefactor": 10.3}, {"step": "Cl* + H* → HCl*", "times": "8", "rev-vdW-DF2": [1.75, 1.96, -7.1, -3.6, -1.1], "r²SCAN+rVV10": [1.94, 2.19, -9.5, -5.5, -2.7], "optB88-vdW": [1.8, 2.05, -8.0, -4.3, -1.7], "RPBE": [1.74, 2.02, -7.7, -4.0, -1.5], "bonds_at_the_saddle": "Cl–H 1.47 Å", "log10_prefactor": 13.7}, {"step": "HCl* → HCl(g)", "times": "8", "rev-vdW-DF2": [0.27, 0.27, 11.5, 11.9, 12.1], "r²SCAN+rVV10": [0.29, 0.29, 11.3, 11.7, 12.0], "optB88-vdW": [0.3, 0.3, 11.2, 11.6, 11.9], "RPBE": [-0.01, 0.0, 13.0, 13.1, 13.1], "log10_prefactor": 14.2}, {"step": "H* + O* → OH*", "times": "2", "rev-vdW-DF2": [0.08, 1.56, -2.8, 0.0, 2.0], "r²SCAN+rVV10": [0.05, 1.69, -4.2, -1.1, 1.0], "optB88-vdW": [0.15, 1.65, -3.8, -0.8, 1.3], "RPBE": [-0.15, 1.58, -3.0, -0.2, 1.8], "bonds_at_the_saddle": "O–H 1.29 Å", "log10_prefactor": 13.7}, {"step": "SiCl3* + OH* → SiCl3OH*", "times": "2", "rev-vdW-DF2": [1.02, 1.82, -7.4, -4.1, -1.7], "r²SCAN+rVV10": [1.08, 2.01, -9.5, -5.7, -3.1], "optB88-vdW": [1.03, 1.82, -7.4, -4.1, -1.7], "RPBE": [1.0, 2.07, -10.1, -6.3, -3.6], "bonds_at_the_saddle": "O–Si 1.74 Å", "log10_prefactor": 11.9}, {"step": "SiCl3OH* → SiCl3OH(g)", "times": "2", "rev-vdW-DF2": [0.55, 0.55, 11.6, 12.5, 13.0], "r²SCAN+rVV10": [0.59, 0.59, 11.2, 12.1, 12.7], "optB88-vdW": [0.64, 0.64, 10.7, 11.7, 12.4], "RPBE": [-0.11, 0.0, 13.0, 13.1, 13.1], "log10_prefactor": 17.3}]}]}, "competing_reactions": {"fastest_steps_of_each_reactant_and_ligand": {"MoO2Cl2*": [{"step": "MoO2Cl2* → MoO2Cl* + Cl*", "values": "as above"}, {"step": "MoO2Cl2* → MoOCl2* + O*", "rev-vdW-DF2": [-0.43, 0.39, 8.9, 9.6, 10.1], "r²SCAN+rVV10": [-0.68, 0.17, 11.2, 11.5, 11.7], "optB88-vdW": [-0.37, 0.47, 8.1, 8.9, 9.5], "RPBE": [-0.33, 0.52, 7.5, 8.4, 9.1], "bonds_at_the_saddle": "Mo–O 2.59 Å", "log10_prefactor": 13.0}, {"step": "MoO2Cl2* + Si* → MoO2Cl* + SiCl*", "rev-vdW-DF2": [-0.47, 0.66, 5.9, 7.1, 8.0], "r²SCAN+rVV10": [-0.73, 0.57, 6.9, 7.9, 8.7], "optB88-vdW": [-0.38, 0.65, 6.0, 7.2, 8.1], "RPBE": [-0.73, 0.55, 7.2, 8.2, 8.9], "bonds_at_the_saddle": "Mo–Cl 2.43 Å, Cl–Si 2.97 Å", "log10_prefactor": 13.0}, {"step": "MoO2Cl2* → MoO2Cl2(g)", "rev-vdW-DF2": [2.96, 2.96, -12.6, -7.3, -3.5], "r²SCAN+rVV10": [3.25, 3.25, -15.6, -9.8, -5.7], "optB88-vdW": [3.02, 3.02, -13.2, -7.8, -4.0], "RPBE": [1.4, 1.4, 4.1, 6.5, 8.2], "log10_prefactor": 18.8}], "Si2Cl6*": [{"step": "Si2Cl6* → Si2Cl6(g)", "rev-vdW-DF2": [0.58, 0.58, 11.4, 12.3, 12.9], "r²SCAN+rVV10": [0.6, 0.6, 11.3, 12.2, 12.8], "optB88-vdW": [0.73, 0.73, 9.8, 11.0, 11.8], "RPBE": [-0.38, 0.0, 13.0, 13.1, 13.1], "log10_prefactor": 17.4}, {"step": "Si2Cl6* → SiCl2SiCl3* + Cl*", "rev-vdW-DF2": [-1.52, 0.31, 8.9, 9.5, 9.9], "r²SCAN+rVV10": [-1.62, 0.45, 7.4, 8.2, 8.8], "optB88-vdW": [-1.53, 0.3, 8.9, 9.5, 9.9], "RPBE": [-1.38, 0.79, 3.8, 5.2, 6.3], "bonds_at_the_saddle": "Cl–Si 2.18 Å", "log10_prefactor": 12.2}, {"step": "Si2Cl6* → 2 SiCl3*", "values": "as above"}], "H2*": [{"step": "H2* → H2(g)", "rev-vdW-DF2": [0.06, 0.06, 11.5, 11.4, 11.4], "r²SCAN+rVV10": [0.06, 0.06, 11.5, 11.5, 11.4], "optB88-vdW": [0.08, 0.08, 11.3, 11.3, 11.2], "RPBE": [-0.02, 0.0, 12.3, 12.1, 12.0], "log10_prefactor": 12.0}, {"step": "H2* → 2 H*", "values": "as above"}, {"step": "H2* + O* → OH* + H*", "rev-vdW-DF2": [-0.91, 0.76, 1.8, 3.2, 4.1], "r²SCAN+rVV10": [-1.14, 0.68, 2.7, 3.9, 4.7], "optB88-vdW": [-0.84, 0.85, 0.9, 2.4, 3.4], "RPBE": [-1.12, 0.84, 1.1, 2.5, 3.5], "bonds_at_the_saddle": "H–H 0.95 Å, H–O 1.34 Å", "log10_prefactor": 9.9}]}, "the_precursor_alone": {"about": "One dose and purge of the precursor on the clean face at 400 °C, in rev-vdW-DF2's simulation.", "gases_given_off_less_taken_up_per_nm2": {"MoO2Cl2(g)": -8.1, "SiCl2(g)": 5.5, "MoOCl3(g)": 1.6, "MoCl4(g)": 0.04, "MoOCl2(g)": 0.011}, "left_on_each_nm2": {"O*": 14, "SiO*": 0.07}, "one_of_its_routes": "1/15 MoSi2(s) + MoO2Cl2(g) → 2/15 Mo3Si(s) + 2/3 MoOCl3(g) + 4/3 O*", "steps": [{"step": "MoO2Cl2(g) → MoO2Cl2*", "values": "as above"}, {"step": "MoO2Cl2* → MoO2Cl* + Cl*", "values": "as above"}, {"step": "MoO2Cl* → MoOCl* + O*", "values": "as above"}, {"step": "MoOCl* → MoO* + Cl*", "times": "1/3", "rev-vdW-DF2": [0.13, 0.74, 4.8, 6.1, 7.1], "r²SCAN+rVV10": [0.14, 0.86, 3.5, 5.1, 6.2], "optB88-vdW": [0.14, 0.75, 4.7, 6.1, 7.1], "RPBE": [0.02, 0.74, 4.8, 6.1, 7.1], "bonds_at_the_saddle": "Mo–Cl 3.03 Å", "log10_prefactor": 12.7}, {"step": "MoOCl* + Cl* → MoOCl2*", "times": "2/3", "values": "as above"}, {"step": "MoOCl2* + Cl* → MoOCl3*", "times": "2/3", "rev-vdW-DF2": [0.94, 0.98, 1.9, 3.7, 5.0], "r²SCAN+rVV10": [1.12, 1.14, 0.1, 2.2, 3.7], "optB88-vdW": [0.94, 0.95, 2.1, 3.9, 5.2], "RPBE": [1.19, 1.19, -0.3, 1.9, 3.5], "bonds_at_the_saddle": "Mo–Cl 3.07 Å", "log10_prefactor": 12.3}, {"step": "MoOCl3* → MoOCl3(g)", "times": "2/3", "rev-vdW-DF2": [3.14, 3.14, -13.4, -7.7, -3.8], "r²SCAN+rVV10": [3.37, 3.37, -15.8, -9.7, -5.5], "optB88-vdW": [3.08, 3.08, -12.7, -7.2, -3.3], "RPBE": [1.42, 1.42, 4.9, 7.4, 9.1], "log10_prefactor": 19.9}, {"step": "MoO* → Mo(s) + O*, as at a kink, with no saddle by assumption", "times": "1/3", "reaction_energy_eV": {"rev-vdW-DF2": -0.27, "r²SCAN+rVV10": -0.16, "optB88-vdW": -0.31, "RPBE": 0.09}}, {"step": "3/4 Mo5Si3(s) → 5/4 Mo3Si(s) + Si*", "times": "0.1067", "reaction_energy_eV": {"rev-vdW-DF2": 0.75, "r²SCAN+rVV10": 0.87, "optB88-vdW": 0.73, "RPBE": 0.77}}, {"step": "1/2 Mo(s) + Si* → 1/2 MoSi2(s)", "times": "2/3", "reaction_energy_eV": {"rev-vdW-DF2": -0.72, "r²SCAN+rVV10": -0.85, "optB88-vdW": -0.66, "RPBE": -0.72}}, {"step": "5/7 MoSi2(s) → 1/7 Mo5Si3(s) + Si*", "times": "0.56", "reaction_energy_eV": {"rev-vdW-DF2": 0.59, "r²SCAN+rVV10": 0.69, "optB88-vdW": 0.53, "RPBE": 0.58}}]}, "by_thermodynamics": {"about": "Each reactant's most favourable overall reaction by itself or with the film, whatever its rate, among the calculated solids and this network's gases, by rev-vdW-DF2's free energy at 300 °C.", "MoO2Cl2": {"reaction": "3/2 MoSi2(s) + MoO2Cl2(g) → 1/2 Mo5Si3(s) + SiO2(s) + 1/2 SiCl4(g)", "electronic energy, and free energy at 200, 300 and 400 °C with each gas at 1 bar, in eV": {"rev-vdW-DF2": [-4.23, -3.56, -3.43, -3.3], "r²SCAN+rVV10": [-4.87, -4.19, -4.06, -3.94], "optB88-vdW": [-4.54, -3.86, -3.73, -3.61], "RPBE": [-3.18, -2.5, -2.37, -2.25]}, "agreement": "The functionals agree on the sign at 300 °C, where they differ by up to 1.69 eV, or 50% of its mean size."}, "Si2Cl6": {"reaction": "Si2Cl6(g) → 1/2 Si(s) + 3/2 SiCl4(g)", "electronic energy, and free energy at 200, 300 and 400 °C with each gas at 1 bar, in eV": {"rev-vdW-DF2": [-0.11, -0.37, -0.41, -0.46], "r²SCAN+rVV10": [-0.16, -0.42, -0.46, -0.51], "optB88-vdW": [-0.07, -0.33, -0.38, -0.42], "RPBE": [-0.11, -0.38, -0.42, -0.47]}, "agreement": "The functionals agree on the sign at 300 °C, where they differ by up to 0.08 eV, or 19% of its mean size."}, "H2": "none"}, "decomposition_in_the_gas": {"method": "Single points in Gaussian bases in our DFT code, on PBE0-D3(BJ) structures, for the single steps that a search with the learned potential OrbMol-v2 found likeliest. Saddles have transition-state theory's rates, and bonds that break without one a ceiling, from rejoining at every collision. The rates are for 10 Pa of the vapour in 100 Pa of N2, and are forward ones alone, so less is lost where the products rejoin. Surfaces, chains and routes of several steps aren't counted, and can be far faster. Against 5 measured rates of silanes' and aluminium alkyls' eliminations at high pressure, the rates were off by a mean factor of 18.1 in ωB97M-V, 19.8 in PBE0-D3(BJ) and 86.0 in r²SCAN-D4. As free-energy barriers, in ωB97M-V, 8 differences between them of over 0.2 eV (0.68 on average) were 29% off, and 100% had the right sign. So ωB97M-V missed our pass mark (tenfold, with differences under 50% off and 85% right in sign). No transition metal's rate was checked, nor the slowing at low pressure. These rates aren't in the simulation.", "MoO2Cl2": {"fastest_at_400_°C": "MoO2Cl2 → MoO2Cl + Cl", "log10 of a ceiling on the calculated channels' forward rate per second at 200, 300 and 400 °C": {"ωB97M-V": [-27.8, -20.4, -15.4], "PBE0-D3(BJ)": [-28.8, -21.3, -16.1], "r²SCAN-D4": [-30.6, -22.7, -17.2], "ωB97M(2)": [-29.0, -21.4, -16.2], "CCSD(T)": [-27.8, -20.5, -15.4]}}, "Si2Cl6": {"fastest_at_400_°C": "Si2Cl6 → SiCl4 + SiCl2", "log10 of the calculated channels' forward rate per second at 200, 300 and 400 °C": {"ωB97M-V": [-7.2, -3.5, -1.0], "PBE0-D3(BJ)": [-7.7, -3.9, -1.3], "r²SCAN-D4": [-7.7, -4.0, -1.3], "ωB97M(2)": [-8.3, -4.4, -1.7], "CCSD(T)": [-8.8, -4.8, -2.1]}}, "H2": {"fastest_at_400_°C": "H2 → 2 H", "log10 of a ceiling on the calculated channels' forward rate per second at 200, 300 and 400 °C": {"ωB97M-V": [-39.8, -31.6, -25.8], "PBE0-D3(BJ)": [-38.0, -30.1, -24.5], "r²SCAN-D4": [-39.4, -31.3, -25.6], "ωB97M(2)": [-39.8, -31.6, -25.8], "CCSD(T)": [-40.2, -31.9, -26.1]}}}}, "simulated_growth": {"about": "Simulated every 25 °C. Growth is the metal's atoms a nm² in the last cycle, and counts from 0.15. It's unlimited, as in chemical vapour deposition, if it's over 30 or if a dose of the precursor by itself still deposits over a quarter as much after 200 to 1,900 s of it, on the shared steps, which lack any traps or routes that this cycle's add. That deposit may then still be changing, by tenfold or more. What one reactant deposits otherwise is named at about that share, and etching is a net loss of the metal. Such rates assume an endless supply of gas. Self-limited growth needn't be saturated, since the cycle may clear the residues that stop a reactant by itself. A window is where growth is self-limited, the metal's share of the deposit is within 9 at.% of the film's, the precursor doesn't go on depositing with its residues, and no foreign solid is named. One is named only if it's favoured at the end of every dose (in unlimited growth, of the precursor's), among the elements and the incomplete set of compounds, nearly all binary, that were calculated. The face also has to hold over one atom a nm² of each of its foreign elements, even if only in whole ligands, so a solid may be favoured within a window too. Of several, the one that gains most for each of its atoms is named, though another may be more stable. Where the cycles swing, and no solid passes that test in all of them, one that passes it in over half of them is named. All four functionals put every checked deposition from a halide, a carbonyl or RuO4 too far uphill, by about half of its enthalpy's mean size, so a lack of growth, or etching, may be false even where they agree.", "doubt": "SiO leaves as fast as its vapour pressure in the model allows at 550 to 650 °C in rev-vdW-DF2; 575 to 650 °C in optB88-vdW. That rate is an upper bound, and the pressure can be several powers of ten off, so any etching, onset or end of growth there is unsure. At 400 °C in rev-vdW-DF2 the cycles don't settle, but swing, and their mean is given. Such swings need the model's uniform layer, and may not be real. Up to 400 °C the film is etched as MoOCl3 in only some functionals (375 to 400 °C in rev-vdW-DF2), so that may be their error. Up to 400 °C the film is etched as MoCl4 in only some functionals (400 °C in optB88-vdW), so that may be their error. Near or below the simulated amounts of O*, DFT's layers rebuild the face or react, so their saturation is unsure, and a real face may go on reacting.", "rev-vdW-DF2": {"outcomes": {"50 to 350 °C": "no growth of MoSi2, with solid SiO2 favoured", "375 to 425 °C": "etching, with solid SiO2 favoured", "450 to 500 °C": "etching, with solid SiO2 favoured; a dose converts or removes nearly all of the main solid within reach, so the amounts may depend on that assumed depth", "525 to 650 °C": "etching; a dose converts or removes nearly all of the main solid within reach, so the amounts may depend on that assumed depth"}, "°C": [100, 150, 200, 250, 300, 350, 400], "Mo in a cycle": [0, 0, 0, 0, 0, -0.059, -0.47], "Si in a cycle": [0, 0, 0, -0.0053, 0, -0.12, -0.93], "Mo from the precursor alone": [0.011, 0, 0, 0, 0, 0, 0], "still_changing_in_the_last_cycle": "75 °C", "where_the_film_loses_almost_only_Si,_which_can't_last": "250 to 275 °C", "where_the_layer_swings_from_cycle_to_cycle_so_that_the_last_ones'_mean_is_given": "400 to 550 °C", "at_350_°C_where_the_cycles_give_no_growth": {"left_on_each_nm2": {"O*": 14, "SiCl3*": 2.0, "H*": 0.47}}}, "r²SCAN+rVV10": {"outcomes": {"50 to 525 °C": "no growth of MoSi2, with solid SiO2 favoured", "550 °C": "etching, with solid SiO2 favoured", "575 to 650 °C": "etching, with solid SiO2 favoured; a dose converts or removes nearly all of the main solid within reach, so the amounts may depend on that assumed depth"}, "°C": [100, 150, 200, 250, 300, 350, 400], "Mo in a cycle": [0.014, 0, 0, 0, 0, 0, 0], "Si in a cycle": [0, 0, 0, 0, 0, -0.011, -0.016], "Mo from the precursor alone": [0.0056, 0.014, 0, 0, 0, 0, 0], "still_changing_in_the_last_cycle": "425 °C", "where_the_film_loses_almost_only_Si,_which_can't_last": "350 to 400 °C", "where_the_layer_swings_from_cycle_to_cycle_so_that_the_last_ones'_mean_is_given": "525 to 650 °C", "at_400_°C_where_the_cycles_give_no_growth": {"left_on_each_nm2": {"O*": 15, "SiCl3*": 1.6, "SiO*": 0.77, "H*": 0.65}}}, "optB88-vdW": {"outcomes": {"50 to 350 °C": "no growth of MoSi2, with solid SiO2 favoured", "375 to 425 °C": "etching, with solid SiO2 favoured", "450 to 475 °C": "etching, with solid SiO2 favoured; a dose converts or removes nearly all of the main solid within reach, so the amounts may depend on that assumed depth", "500 to 575 °C": "etching, with solid MoO2 favoured; a dose converts or removes nearly all of the main solid within reach, so the amounts may depend on that assumed depth", "600 to 650 °C": "etching; a dose converts or removes nearly all of the main solid within reach, so the amounts may depend on that assumed depth"}, "°C": [100, 150, 200, 250, 300, 350, 400], "Mo in a cycle": [0, 0, 0, 0, 0, -0.04, -0.56], "Si in a cycle": [0, 0, 0, -0.0081, -0.0095, -0.079, -1.1], "Mo from the precursor alone": [0.017, 0, 0, 0, 0, 0, 0], "still_changing_in_the_last_cycle": "75 and 275 °C", "where_the_film_loses_almost_only_Si,_which_can't_last": "250 and 300 to 325 °C", "where_the_layer_swings_from_cycle_to_cycle_so_that_the_last_ones'_mean_is_given": "450 to 600 °C", "at_350_°C_where_the_cycles_give_no_growth": {"left_on_each_nm2": {"O*": 14, "SiCl3*": 2.8, "H*": 0.79}}}, "RPBE": {"outcomes": {"50 to 500 °C": "no growth of MoSi2, with solid SiO2 favoured", "525 to 550 °C": "no growth of MoSi2", "575 to 650 °C": "etching"}, "°C": [100, 150, 200, 250, 300, 350, 400], "Mo in a cycle": [0, 0, 0, 0, 0, 0, 0], "Si in a cycle": [0, 0, 0, 0, 0, 0, -0.01], "Mo from the precursor alone": [0.013, 0, 0, 0, 0, 0, 0], "still_changing_in_the_last_cycle": "100 and 475 °C", "earlier_cycles_that_did_grow_where_the_last_doesn't,_if_ten_or_more": {"125 °C": 14}, "at_400_°C_where_the_cycles_give_no_growth": {"left_on_each_nm2": {"O*": 13, "H*": 0.22}}}, "rev-vdW-DF2, if every adsorbate crowds every other": {"50 to 650 °C": "no growth of MoSi2, with solid SiO2 favoured"}, "rev-vdW-DF2, if a metal atom can join or leave the film with one halogen, as at a kink": {"50 to 350 °C": "no growth of MoSi2, with solid SiO2 favoured", "375 to 425 °C": "etching, with solid SiO2 favoured", "450 to 475 °C": "etching, with solid SiO2 favoured; a dose converts or removes nearly all of the main solid within reach, so the amounts may depend on that assumed depth", "500 to 650 °C": "etching; a dose converts or removes nearly all of the main solid within reach, so the amounts may depend on that assumed depth"}}, "one_simulated_cycle": {"about": "The mean of the last 36 of the 100 cycles, which swing, of rev-vdW-DF2's simulation at 400 °C, on each nm². Only the largest amounts are given.", "doses": [{"dose": "MoO2Cl2", "gases_given_off_less_taken_up": {"MoO2Cl2(g)": -0.69, "SiCl2(g)": 0.42, "MoOCl3(g)": 0.12, "H2(g)": 0.024, "SiHCl3(g)": 0.0076, "MoOCl2(g)": 0.0068}, "left_after_its_purge": {"O*": 15, "SiCl3*": 0.18}, "change_in_solids": {"Mo3Si(s)": 0.49, "MoSi2(s)": -0.46, "Mo(s)": -0.37}}, {"dose": "Si2Cl6", "gases_given_off_less_taken_up": {"SiCl2(g)": 4.2, "Si2Cl6(g)": -2.3, "MoOCl3(g)": 0.6, "MoO2Cl2(g)": 0.23, "MoCl4(g)": 0.057, "SiHCl3(g)": 0.023, "SiCl4(g)": 0.0097}, "left_after_its_purge": {"O*": 14, "SiCl3*": 1.1}, "change_in_solids": {"Mo(s)": 0.58, "Mo3Si(s)": -0.47}}, {"dose": "H2", "gases_given_off_less_taken_up": {"SiCl2(g)": 0.51, "H2(g)": -0.48, "HCl(g)": 0.48, "SiHCl3(g)": 0.39, "MoOCl3(g)": 0.068, "MoO2Cl2(g)": 0.061}, "left_after_its_purge": {"O*": 13, "SiCl3*": 0.13, "H*": 0.093}, "change_in_solids": {"Mo(s)": -0.2, "Mo5Si3(s)": 0.031}}]}, "simulated_window_up_to_400_°C": {"rev-vdW-DF2": "none", "r²SCAN+rVV10": "none", "optB88-vdW": "none", "RPBE": "none", "agreement": "No functional has one.", "rev-vdW-DF2, if every adsorbate crowds every other": "none", "rev-vdW-DF2, if the steps whose tops weren't found have no barrier": "none", "rev-vdW-DF2, if a metal atom can join or leave the film with one halogen, as at a kink": "none"}}